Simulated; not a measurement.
{"formula": "MoCoZn", "space_group": "I4mm", "property": "electric field gradients and quadrupole couplings", "method": {"name": "r²SCAN", "program": "dft", "known_error": "In our tests on 74 crystals, none a known magnet or with a U, 83 quadrupole couplings lay typically 10% from the measured ones, but small ones can be far off, and in four salts with nearly degenerate d orbitals Fe's Mössbauer splittings were mostly 1.6 to 3 times too large."}, "notes": ["The gradients are for atoms at rest. Vzz is the tensor's principal value of largest size. A coupling is the size of eQVzz/h, for the isotope's tabulated quadrupole moment Q (Stone, IAEA, INDC(NDS)-0833, 2021).", "The gradients are those of the magnetic state, whose order, uneven filling of the orbitals or slight distortion can give a site a gradient or an asymmetry that the structure's symmetry forbids. Where it makes a site's atoms differ, the largest is given. An NQR line leaves out the hyperfine field of that order, which would split it.", "The remaining notes are on the crystal's structure and ground state.", "r²SCAN puts the magnetic metals Cr, Fe and Co too low in energy beside many of their compounds, so one that has been made can seem unstable, most of all where that element is among its competing phases.", "r²SCAN can give a metal moments that are too large, or that the real one lacks, and can choose the wrong order."], "caution": "Some of these results are doubtful; see the notes after them.", "values": {"sites": {"Mo": {"Vzz_1e21_V_per_m2": 4.48, "asymmetry": 0.02, "isotope": "95Mo", "quadrupole_coupling_size_MHz": 2.38, "highest_NQR_line_MHz": 0.714}, "Co": {"Vzz_1e21_V_per_m2": 1.3, "asymmetry": 0.43, "Vzz_axis": "along c", "isotope": "59Co", "quadrupole_coupling_size_MHz": 13.2, "highest_NQR_line_MHz": 2.78}, "Zn": {"Vzz_1e21_V_per_m2": -1.08, "asymmetry": 0.0, "isotope": "67Zn", "quadrupole_coupling_size_MHz": 3.18, "highest_NQR_line_MHz": 0.955}}}, "structure": {"cell": {"a": 2.76, "c": 10.442}, "sites": [["Mo", "2a", 0, 0, 0], ["Co", "2a", 0, 0, 0.3413], ["Zn", "2a", 0, 0, 0.6881]], "relaxed_in": "r²SCAN", "starting_structure": "a calculated one from the Alexandria database"}, "ground_state": {"method": "r²SCAN", "program": "dft", "energy_above_hull_meV_per_atom": 90, "magnetic_order": "antiferromagnetic"}, "notes_on_the_results": {"notes": ["By Löwdin's projections, Co's d orbitals hold 7.79 electrons, and dxy + dx²−y² − (dxz + dyz)/2 − dz² is +0.02, with z along the axis of Vzz. These counts move charge from anions to cations, so they compare only between sites with like neighbours, and to about 0.03 electron. A positive imbalance makes Vzz more positive, but uneven p orbitals, which aren't counted, often outweigh it.", "At Mo and Zn, a coarser mesh of k-points may change the gradient by up to a quarter, or by 0.04 × 10²¹ V/m² where it is small."]}, "run_times": {"this_property": ["r²SCAN single point with electric field gradients, 2 runs (6 atoms, spin-polarised): 37 s (2,304 k-points) and 56 s (5,040 k-points) on 16 vCPUs (AMD EPYC).", "r²SCAN single point (6 atoms, 1,200 k-points, spin-polarised): 71 s on 4 vCPUs (AMD EPYC).", "Together these used 30 vCPU-minutes."]}}